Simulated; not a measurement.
{"formula": "CdAlBiTe", "space_group": "R3m", "property": "spin–orbit splittings at the band edges", "method": {"name": "r²SCAN with spin–orbit coupling", "program": "dft", "known_error": "In our tests on 11 semiconductors with no atom heavier than tellurium, r²SCAN's split-off energies were typically 5% under the measured ones (in Carrier and Wei, arXiv:cond-mat/0403409), while its gaps are usually too narrow, and its spin splittings have had only one test against measurement (Sakano et al., arXiv:1205.3005)."}, "notes": ["The bands, and so the gap, were made self-consistent with spin–orbit coupling, with no atom moved.", "The remaining notes are on the crystal's structure and ground state.", "Without spin–orbit coupling, the gap in r²SCAN+rVV10 of a compound of Pb, Bi or Po can be far wider than the real one, as it is in PbTe and Bi₂Te₃.", "With spin–orbit coupling a gap in r²SCAN+rVV10 is usually too narrow, so it needn't be nearer the real one than the gap without."], "structure": {"cell": {"a": 4.522, "c": 22.387}, "sites": [["Cd", "3a", 0, 0, 0], ["Al", "3a", 0, 0, 0.4989], ["Bi", "3a", 0, 0, 0.1271], ["Te", "3a", 0, 0, 0.6175]], "relaxed_in": "r²SCAN+rVV10", "starting_structure": "a calculated one, made by putting other elements into a structure from the Materials Project or the Crystallography Open Database and relaxing it with the learned potential PET-OMat"}, "values": {"r²SCAN_gap_without_the_coupling_eV": 0.46, "r²SCAN_gap_with_the_coupling_eV": 0.0}, "ground_state": {"method": "r²SCAN+rVV10", "program": "dft", "energy_above_hull_meV_per_atom": 13, "magnetic_order": "none"}, "notes_on_the_results": {"notes": ["With the coupling any gap is under 0.05 eV in this functional, so there are no band edges to tell of.", "HSE06 with the coupling keeps a gap, of 0.09 eV."]}, "run_times": {"this_property": ["r²SCAN single point, 2 runs (4 atoms): 3 s (64 k-points) and 5 s (256 k-points) on 4 vCPUs (AMD EPYC).", "r²SCAN single point with band energies, 2 runs (4 atoms, 196 k-points): 4 s (bands at 3 k-points) and 11 s (bands at 98 k-points) on 4 vCPUs (AMD EPYC).", "r²SCAN+SOC single point with band energies (4 atoms, 108 k-points, with a search for the band edges): 25 s on 16 vCPUs (AMD EPYC).", "Together these used 8.2 vCPU-minutes."]}}